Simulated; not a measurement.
{"formula": "TeO2", "space_group": "P-1", "property": "lattice thermal conductivity", "of": {"temperature_K": 300}, "method": {"name": "the phonons' Boltzmann equation with three-phonon, four-phonon and isotope scattering, and wave-like tunnelling between branches, on forces from r²SCAN+rVV10", "program": "The DFT code, phono3py 4.13 and FourPhonon 1.3, with our own scripts for the force constants", "known_error": "In our test of r²SCAN+rVV10 near 300 K on 14 crystals of layers or chains, and none of molecules, it was typically a factor of 1.4 from the measured value, and mostly too high."}, "notes": ["The conductivity is a mean over directions, for the perfect lattice as it is at 0 K, whether or not that survives to this temperature.", "The force constants were fitted to the forces in 142 randomly displaced supercells, with Born charges found by perturbation theory with r²SCAN.", "Across weak bonds the value is the least sure: in three layered crystals, other random supercells moved it by 11 to 24%, and the ratio of the best direction to the worst by up to 37%.", "The strongest bonds set the cubic forces' share, which says little of a loosely held atom.", "The carriers' medians are weighted by the heat that each mode carries, and that of the free path needn't be the product of the other two. These medians follow whichever modes still carry the heat, so more scattering can raise them.", "The carriers' speed along a direction is only its part that way, and the figures that name no direction are of the mean.", "Branches are counted from the lowest at each wavevector.", "The phonons' mesh has 441 wavevectors, and a listed mode's share of the heat is that of all its equivalent wavevectors together. The modes nearest Γ also stand for the longer waves that the mesh misses, so their shares, and those of the lowest frequencies, depend on the mesh.", "Tunnelling between branches is in the conductivity, and is left out of the shares of the heat and of the medians.", "An element's sites are numbered in the order in which the structure lists them.", "Wavevectors q are in the reciprocal axes of the conventional cell.", "The values leave out spin–orbit coupling.", "The remaining notes are on the crystal's structure and ground state.", "The gap in r²SCAN+rVV10 is typically 20 to 30% too narrow, by our tests."], "structure": {"cell": {"a": 5.586, "b": 6.968, "c": 7.85, "alpha": 107.04, "beta": 93.3, "gamma": 109.71}, "sites": [["Te", "2i", 0.034, 0.0363, 0.2492], ["Te", "2i", 0.2563, 0.6741, 0.9727], ["Te", "2i", 0.3824, 0.6327, 0.4132], ["O", "2i", 0.0251, 0.3487, 0.8869], ["O", "2i", 0.0905, 0.332, 0.2644], ["O", "2i", 0.2585, 0.0039, 0.0766], ["O", "2i", 0.2809, 0.0891, 0.4495], ["O", "2i", 0.382, 0.5144, 0.629], ["O", "2i", 0.4724, 0.6759, 0.1706]], "relaxed_in": "r²SCAN+rVV10", "starting_structure": "a calculated one from the Materials Project"}, "values": {"conductivity_W_per_m_K": 2.5, "conductivity_by_axis_W_per_m_K": {"a": 1.8, "b": 3.0, "c": 2.7}, "principal_conductivities_W_per_m_K": [1.3, 3.0, 3.3], "isotopically_pure_conductivity_W_per_m_K": 2.5, "conductivity_in_100_nm_grains_W_per_m_K": 2.0, "conductivity_by_axis_within_one_100_nm_grain_W_per_m_K": {"a": 1.4, "b": 2.4, "c": 2.1}, "frequency_below_which_heat_is_carried_in_100_nm_grains_cm-1": {"50%": 42, "90%": 216}, "percent_of_heat_by_the_lowest_three_branches_in_100_nm_grains": 71, "lattice_thermal_diffusivity_mm2_per_s": 1.2, "isochoric_heat_capacity_MJ_per_m3_K": 2.18, "heat_carriers": {"median_free_path_nm": 25, "median_speed_km_per_s": 2.1, "median_lifetime_ps": 10, "percent_of_heat_capacity_that_carries_half_the_heat": 0.93}, "heat_carriers_along_the_best_direction": {"median_speed_km_per_s": 1.8, "median_lifetime_ps": 9.3, "percent_of_heat_capacity_that_carries_half_the_heat": 0.68}, "heat_carriers_along_the_worst_direction": {"median_speed_km_per_s": 1.5, "median_lifetime_ps": 16, "percent_of_heat_capacity_that_carries_half_the_heat": 0.25}, "frequency_below_which_heat_is_carried_cm-1": {"50%": 36, "90%": 151}, "percent_of_heat_by_frequency_cm-1": {"0 to 50": 71, "50 to 100": 15, "100 to 150": 3, "150 to 200": 2, "200 to 250": 1, "250 to 300": 2, "300 to 350": 1, "over 350": 4}, "percent_of_heat_by_branch": {"1": 31, "2": 25, "3": 22, "4": 2, "5": 2, "6": 1, "7 to 54": 16}, "modes_that_carry_the_most_heat": [{"branch": 2, "at": "q = (0, 0, 1/7)", "equivalent_wavevectors": 2, "frequency_cm-1": 15, "speed_km_per_s": 2.6, "lifetime_ps": 63, "percent_of_heat": 2.3}, {"branch": 3, "at": "q = (1/9, 0, 0)", "equivalent_wavevectors": 2, "frequency_cm-1": 24, "speed_km_per_s": 3.6, "lifetime_ps": 28, "percent_of_heat": 2.2}, {"branch": 3, "at": "q = (1/9, −1/7, 0)", "equivalent_wavevectors": 2, "frequency_cm-1": 26, "speed_km_per_s": 3.5, "lifetime_ps": 28, "percent_of_heat": 2.2}, {"branch": 3, "at": "q = (0, 1/7, −1/7)", "equivalent_wavevectors": 2, "frequency_cm-1": 29, "speed_km_per_s": 3.9, "lifetime_ps": 22, "percent_of_heat": 1.9}, {"branch": 1, "at": "q = (0, 0, 1/7)", "equivalent_wavevectors": 2, "frequency_cm-1": 14, "speed_km_per_s": 2.2, "lifetime_ps": 60, "percent_of_heat": 1.5}, {"branch": 1, "at": "q = (1/9, 0, −1/7)", "equivalent_wavevectors": 2, "frequency_cm-1": 9, "speed_km_per_s": 2.2, "lifetime_ps": 56, "percent_of_heat": 1.5}, {"branch": 3, "at": "q = (0, 1/7, 0)", "equivalent_wavevectors": 2, "frequency_cm-1": 29, "speed_km_per_s": 3.6, "lifetime_ps": 19, "percent_of_heat": 1.5}, {"branch": 3, "at": "q = (0, 0, 1/7)", "equivalent_wavevectors": 2, "frequency_cm-1": 26, "speed_km_per_s": 4.1, "lifetime_ps": 17, "percent_of_heat": 1.5}], "heat_capacity_weighted_anharmonic_linewidth_percent_of_frequency": 3.4, "cubic_forces_at_classical_thermal_displacements_percent_of_harmonic": 14, "four_phonon_percent_of_heat_carrying_phonons_scattering": 7, "tunnelling_percent_of_conductivity": 16}, "measured": ["Measured on TeO2 (paratellurite, P41212): thermal conductivity 3 W/(m K) (single crystal).", "Measured on TeO2 (paratellurite, P41212): thermal conductivity 3 W/(m K) (in the basal plane)."], "ground_state": {"method": "r²SCAN+rVV10", "program": "dft", "energy_above_hull_meV_per_atom": 31, "magnetic_order": "none"}, "notes_on_the_results": {"notes": ["The direction of the lowest principal value lies 31° from a.", "The conductivity would be 7% higher without four-phonon scattering, and unchanged in the relaxation-time approximation.", "Our own correction for the longest sound waves, which phono3py's mesh samples poorly, gives 12% of the conductivity.", "The grains' walls are taken to scatter every phonon. The conductivity in grains includes 0.40 W/(m K) of tunnelling, which was calculated again with the walls' scattering added to the modes' widths. The values by axis within one grain include tunnelling.", "Tunnelling isn't calculated again for the mean values without four-phonon scattering and with one isotope of each element, but is held at 0.39 W/(m K).", "By the fitted force constants, the lowest optical mode at Γ is 67 cm⁻¹, with 74% of its kinetic energy on Te (34% on Te1 and 32% on Te3) and 26% on O; and the lowest mode of the waves that double the cell, at q = (1/2, 0, 1/2), is 21 cm⁻¹, moving the atoms mostly along b, with 80% of its kinetic energy on Te (29% on Te3 and 26% on Te1) and 20% on O. Under 40 cm⁻¹ the fit can be off by tens of cm⁻¹, and can hide a weak instability. A mode can be low because its atoms are heavy, so these shares needn't show which atom is held most loosely.", "A separate calculation of its harmonic spectrum, by frozen waves, found no imaginary mode at its own wavevectors.", "The remaining notes are on the crystal's structure and ground state.", "The crystal lies 31 meV per atom above another structure of this formula, a measured one (COD 1530871) in space group P4_32_12, whose strongest bonds, judged by their lengths, form a three-dimensional network."]}, "run_times": {"this_property": ["Drawing of randomly displaced supercells: 3 s on 4 vCPUs (AMD EPYC).", "r²SCAN+rVV10 single point, 146 runs: from 5 s (90 atoms, 2 k-points) to 30 s (90 atoms, 2×2×2 k-mesh) on 16 vCPUs (AMD EPYC), summing to 27 min.", "r²SCAN DFPT permittivity and Born charges with their ground state (18 atoms, 48 k-points, further k-points of its own for the field's response): 27 s on 16 vCPUs (AMD EPYC).", "phono3py and FourPhonon, phonon Boltzmann transport with three-phonon scattering and randomly sampled four-phonon processes, after a fit of force constants to given forces (18 atoms, 441 three-phonon q-points): 19 min on 16 vCPUs (AMD EPYC).", "Together these used 12 vCPU-hours."]}}